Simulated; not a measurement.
{"step": "Ti(C2H5)(CH3)Cl2* → Ti(C2H4)(CH3)Cl2* + H*", "face": "Al₃Ti(110)", "about": "Part of a network of reactions for the thermal atomic layer deposition of Al3Ti on itself. The slab was cut from the crystal at rev-vdW-DF2's lattice (a = 3.833, c = 8.610 Å), and is 8.1 Å thick, with its lowest 57% of atoms held and Al outermost. In rev-vdW-DF2 it had the lowest surface energy of 23 endings of 9 low-index faces that aren't polar, each in its smallest cell, at chemical potentials midway between those of the film's equilibria with its two neighbouring solids. In rev-vdW-DF2's tests of this slab with Cl, CO and an adatom, a finer k-mesh than the energies' moved an energy of adsorption by up to 0.03 eV (1.9%), a wider cell (where the site was the same) by 0.007 eV (0.5%), and more held layers by 0.07 eV (4.5%), where the percentages are of those energies' mean size.", "method": "Plane-wave PAW DFT in our DFT code. rev-vdW-DF2 made the structures and vibrations, from starts that learned potentials proposed, and r²SCAN+rVV10, optB88-vdW and RPBE are single points on those structures. optB88-vdW is close kin to rev-vdW-DF2, so their agreement shows little, and RPBE has no dispersion, so it binds large fragments too weakly. A star marks what is adsorbed. Each fragment is alone in its cell on a clean face, where a film that grows is crowded and rough. Energies are electronic, with no zero-point energy unless they say so. The slab is Al66Ti18, with its lowest 48 atoms held, in a cell of 1.40 nm² by 27.5 Å, with a dipole correction. Its k-mesh is 2×2 shifted for structures and 3×3 shifted for energies, which are extrapolated from a Gaussian smearing of 0.2 eV. Each energy had a search for lower electronic states. rev-vdW-DF2's also tested for a magnet, and the other methods have spin only where it found one. Wavenumbers are with the slab held still, so by the reduced mass the stretch of a bond to one of its atoms is too low, by up to about half where that atom is much the lighter. Reactants and products are each at their lowest found, and apart, from runs that aren't among those timed here. Atoms count as bonded within 1.22 times the sum of their covalent radii plus 0.1 Å, and hollows of different stacking aren't told apart.", "search": "The learned potential PET-MAD began 18 scans and 40 guesses with the bonds half made, and refined the lowest, which it also tried at 24 other places. Another learned potential climbed from 32 copies of the lowest tops. DFT tried 3 of the lowest paths, and a lower one may exist. Moves between sites and conformers are taken to be faster than the step. One calculator jumped between all these structures, which is the likely cause of any warning on its trajectory's energy.", "known_errors": ["Against 15 barriers of small molecules on Ru, Rh, Ir and NiAl, derived from measurements (three are those of functionals that match molecular beams, one of them RPBE), the mean absolute error was 0.41 eV (46% of the mean size) in rev-vdW-DF2, 0.50 (55%) in r²SCAN+rVV10, 0.35 (39%) in optB88-vdW and 0.16 (18%) in RPBE. On average rev-vdW-DF2 put the 7 from the gas 0.56 eV (77%) too low, the 5 splittings on the surface 0.29 eV (31%) too low and the 3 recombinations 0.28 eV (22%) too high. In rev-vdW-DF2, 29 differences between them of over 0.2 eV (0.87 on average) were 58% off, and 86% had the right sign. So rev-vdW-DF2 missed our pass mark (0.2 eV and 25%, with differences under 50% off and 85% right in sign). RPBE met it. Trends between faces are barely tested. No measured case had a halogen, a precursor or a large ligand, or was on Mo or a silicide.", "In all 26 whole reactions that were checked against tabulated enthalpies (of metal halides, carbonyls and RuO₄), all four methods put the way from the gaseous precursor to the film too far uphill, by a mean 1.6 to 1.9 eV a molecule (47% to 57% of the mean size). Their spread doesn't show this error, and how it's shared among the steps is unknown.", "A random 162 steps were searched again on PET-MAD alone, about three times as hard and from another seed. In rev-vdW-DF2 its top was over 0.1 eV lower (about 14% of a typical barrier) in 24, and that much higher in 11. Only 10 of the lower ones were converged saddles that lead to the products, and those were at most 0.5 eV lower.", "As a test of the program alone, VASP made r²SCAN+rVV10 single points on the same structures for 1099 steps of smaller fragments without spin. Its barriers differed from our DFT code's by a mean 0.004 eV (0.6% of their mean size), and by at most 0.03."], "outcome": "The top is a saddle that was converged on DFT's forces, with a negative curvature along its mode. DFT relaxations from its two sides gave the structures before and after it. Those could stop at 0.05 eV/Å, so either may be a shelf and no true minimum.", "top_above_the_reactants_eV": {"rev-vdW-DF2": 1.07, "r²SCAN+rVV10": 1.09, "optB88-vdW": 1.07, "RPBE": 0.99, "range": "0.10 eV, 9% of their mean size (0.02 eV without RPBE)"}, "reaction_energy_eV": {"rev-vdW-DF2": 0.35, "r²SCAN+rVV10": 0.35, "optB88-vdW": 0.35, "RPBE": 0.5, "range": "0.15 eV, 39% of their mean size (0.00 eV without RPBE)", "signs": "agree"}, "rates": {"about": "By transition-state theory, at kT/h over the highest in free energy of the top and the two sides, with no tunnelling, diffusion or count of equivalent paths. Where two fragments meet, a constant is per site, and is to be multiplied by both coverages. The adsorbate's atoms vibrate harmonically on a rigid slab, with imaginary modes and those under 50 cm⁻¹ raised to that, which understates the entropy of what is loosely bound.", "°C": [200, 300, 400], "forward": {"rev-vdW-DF2_zero_point_change_to_the_top_eV": -0.12, "rev-vdW-DF2_prefactor_over_the_top_at_300_°C_per_s": "9.8e+12", "log10_rate_constant_per_s": {"rev-vdW-DF2": [2.8, 4.6, 5.9], "r²SCAN+rVV10": [2.6, 4.5, 5.8], "optB88-vdW": [2.8, 4.6, 5.9], "RPBE": [3.6, 5.3, 6.5], "range": [1.0, 0.8, 0.7], "range_without_RPBE": [0.2, 0.1, 0.1]}}, "backward": {"rev-vdW-DF2_zero_point_change_to_the_top_eV": 0.04, "rev-vdW-DF2_prefactor_over_the_top_at_300_°C_per_s": "4.5e+13", "log10_rate_constant_per_s": {"rev-vdW-DF2": [5.5, 7.0, 8.0], "r²SCAN+rVV10": [5.3, 6.9, 7.9], "optB88-vdW": [5.6, 7.0, 8.1], "RPBE": [8.0, 9.0, 9.8], "range": [2.7, 2.1, 1.9], "range_without_RPBE": [0.3, 0.1, 0.2]}}}, "in_rev-vdW-DF2": {"apart": {"Ti(C2H5)(CH3)Cl2*": "Ti to 4 Al and 1 Ti; C to 1 Al (×2); Cl to 1 Al (×2)", "Ti(C2H4)(CH3)Cl2*": "Ti to 4 Al and 1 Ti; C to 1 Al (×3); Cl to 1 Al (×2)", "H*": "H to 2 Al and 1 Ti"}, "along_the_path": {"before": {"eV_against_the_top_on_the_structures_mesh": -0.11, "parting_C5–H7_Å": 1.21, "bonded": "Ti to 4 Al and 1 Ti; C to 1 Al; Cl to 1 Al (×2)"}, "top": {"eV_against_the_top_on_the_structures_mesh": 0.0, "parting_C5–H7_Å": 1.58, "bonded": "Ti to 4 Al and 1 Ti; H to 1 Al; C to 1 Al; Cl to 1 Al (×2)"}, "after": {"eV_against_the_top_on_the_structures_mesh": -0.36, "parting_C5–H7_Å": 3.01, "bonded": "Ti to 4 Al and 1 Ti; H to 1 Al; C to 1 Al; Cl to 1 Al (×2)"}}, "at_the_top": {"bonds_to_the_slab_Å": {"Ti1–Al(s)": [2.8, 2.85, 3.1, 3.15], "Ti1–Ti(s)": [2.91], "H7–Al(s)": [1.9], "C9–Al(s)": [2.11], "Cl13–Al(s)": [2.38], "Cl14–Al(s)": [2.29]}, "own_bonds_Å": {"Ti1–C2": 2.37, "Ti1–C5": 2.52, "C2–C5": 1.4, "Ti1–H7": 1.85, "Ti1–C9": 2.42, "Ti1–Cl13": 2.48, "Ti1–Cl14": 2.57}, "bader_charge_e": -1.52, "bader_charges_e": {"Ti1": 1.33, "C2": -0.19, "C5": -0.09, "C9": -0.75, "Cl13": -0.78, "Cl14": -0.8}, "work_function_eV": {"clean": 4.3, "with_it": 4.15}, "d_band_centre_of_the_bonded_atoms_when_clean_eV": 1.23, "largest_move_of_a_slab_atom_Å": 0.16, "wavenumbers_cm-1": "492i 48 77 79 112 139 152 162 178 187 197 215 235 261 273 299 390 392 422 491 529 612 742 805 854 1037 1115 1177 1205 1248 1379 1395 1417 1439 1496 2877 2970 3016 3046 3070 3094 3160", "structure_Å": "Ti1 0.00 0.00 1.64; C2 0.44 -0.32 3.95; H3 0.69 0.68 4.28; H4 -0.46 -0.76 4.38; C5 1.42 -1.15 3.39; H6 1.33 -2.24 3.47; H7 1.30 -1.29 1.82; H8 2.45 -0.79 3.31; C9 -1.49 -1.82 2.24; H10 -2.07 -1.08 2.82; H11 -0.76 -2.33 2.89; H12 -2.23 -2.61 2.01; Cl13 -1.64 1.69 2.41; Cl14 1.74 1.80 2.24; Ti(s) 0.00 0.22 -1.26; Al(s) -1.39 -1.90 0.13; Al(s) 1.36 2.35 0.05; Al(s) 1.38 -1.88 0.02; Al(s) -1.40 2.31 0.13"}}, "notes": ["Past the top further bonds part, to give TiH(CH3)Cl2* + C2H4*, so the path doesn't end at the equation's products, and any backward rate follows only from detailed balance."], "run_times": ["a search for a fragment's poses with the learned potential PET-MAD (98 atoms): 1,459 s on 16 vCPUs (Intel Xeon).", "a search for a step's saddles with the learned potential PET-MAD (98 atoms): 1,663 s on 16 vCPUs (Intel Xeon).", "rev-vdW-DF2 search for a saddle and its ends in our DFT code, with the learned potential PET-MAD choosing the steps (98 atoms): 1,011 s on 16 vCPUs (AMD EPYC).", "rev-vdW-DF2 relaxation of a slab in our DFT code (84 atoms): 22 s on 16 vCPUs (AMD EPYC).", "rev-vdW-DF2 single point on a slab in our DFT code, with a search for lower electronic states, 3 runs (84 to 98 atoms): 15 to 328 s each on 16 vCPUs (AMD EPYC).", "r²SCAN+rVV10 single point on a slab in our DFT code, with a search for lower electronic states, 2 runs (84 to 98 atoms): 85 to 223 s each on 16 vCPUs (AMD EPYC).", "optB88-vdW single point on a slab in our DFT code, with a search for lower electronic states, 2 runs (84 to 98 atoms): 29 to 70 s each on 16 vCPUs (AMD EPYC, Intel Xeon).", "RPBE single point on a slab in our DFT code, with a search for lower electronic states, 2 runs (84 to 98 atoms): 21 to 94 s each on 16 vCPUs (AMD EPYC, Intel Xeon).", "searches for saddles and their ends with a learned potential, and not DFT (98 atoms): 38 s on one shared H100.", "rev-vdW-DF2 force constants of an adsorbate by finite differences in our DFT code, 3 runs (98 atoms): 383 to 1,803 s each on 16 vCPUs (AMD EPYC, Intel Xeon)."]}